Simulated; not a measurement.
{"formula": "K2MnHfSe4", "space_group": "P2/m", "property": "refractive index and optical absorption", "method": {"name": "r²SCAN+rVV10 by independent particles, moved to HSE06's gap, without excitons, local fields, phonons or spin–orbit coupling", "program": "dft", "known_error": "We have no test on magnets, and in our tests on 54 other crystals with direct gaps over 1.2 eV, it missed the refractive index measured below the gap by 3% on average."}, "notes": ["In a magnet one shift for all transitions is crude, and those within an ion's own shell, which colour many such crystals, are missing.", "The onsets share the error of HSE06's gap. In our tests on eight chalcogenides of divalent manganese, HSE06 missed the measured gap by 0.3 eV on average, and was about 1 eV too narrow in the one oxide.", "The remaining notes are on the crystal's structure and ground state.", "Without a U, the gap in r²SCAN+rVV10 of a compound with moments on an open d shell can be several times too narrow.", "r²SCAN+rVV10 can choose the wrong magnetic order, or give one to a crystal that really has none."], "caution": "Some of these results are doubtful; see the notes after them.", "values": {"refractive_index_at_long_wavelengths": 2.52, "electronic_permittivity": 6.37, "refractive_index_at_589_nm": 2.95, "refractive_index_at_589_nm_by_polarisation": {"nearly perpendicular to the ab plane": 2.49, "along b": 3.04, "at 6° from a": 3.26}, "birefringence_at_long_wavelengths": 0.295, "birefringence_at_589_nm": 0.776, "abbe_number": null, "onset_of_direct_absorption_at_1_per_μm_eV": 1.49, "onset_above_band_gap_eV": 0.13, "onset_of_direct_absorption_at_10_per_μm_eV": 2.38, "direct_absorption_at_589_nm_per_μm": 0.91, "efficiency_of_an_ideal_solar_cell_0.5_μm_thick_by_direct_absorption_percent": 18.3}, "structure": {"cell": {"a": 6.907, "b": 3.944, "c": 7.827, "beta": 107.26}, "sites": [["K", "1a", 0, 0, 0], ["K", "1e", 0.5, 0.5, 0], ["Mn", "1f", 0, 0.5, 0.5], ["Hf", "1g", 0.5, 0, 0.5], ["Se", "2m", 0.2368, 0, 0.6914], ["Se", "2n", 0.2755, 0.5, 0.3]], "relaxed_in": "r²SCAN+rVV10", "starting_structure": "a calculated one from the Alexandria database"}, "ground_state": {"method": "r²SCAN+rVV10", "program": "dft", "energy_above_hull_meV_per_atom": 22, "magnetic_order": "antiferromagnetic"}, "notes_on_the_results": {"notes": ["Every transition is moved up by 0.65 eV, which makes the least direct gap 1.44 eV, as in HSE06. The band gap in HSE06 is 1.36 eV, and without phonons nothing is absorbed between the two.", "The transition across r²SCAN+rVV10's least direct gap is weak: its Kane energy 2|p|²/m is 0.06 eV, as a mean over polarisations. The first transition at that point whose mean Kane energy is 1 eV or more lies 0.92 eV higher.", "Some polarisation reaches 1 per μm at 1.44 eV, but from 1.70 to 2.02 eV none does, and only at 2.53 eV do they all. The first polarisation lies along b and the last nearly perpendicular to the ab plane, 90° apart. In between, the strongest absorption falls back to 0.11 per μm, at 1.92 eV.", "Up to 8 eV, the mean ε₂, smoothed by 0.1 eV, has peaks of 0.27 at 1.6 eV, 6.3 at 3.7 eV and 7.0 at 6.6 eV.", "Light of 589 nm lies above the direct gap, so the index there is the real part of a complex one, which we haven't tested and which can change fast with the wavelength. The mean index rises by 0.1410 from 656 to 486 nm, for an Abbe number of 13.9, which doesn't count, since the crystal absorbs at or near those wavelengths.", "Sunlight (AM1.5G) offers 34.2 mA/cm² above the band gap of 1.36 eV, of which a film 500 nm thick on a mirror, with no reflection at its front, absorbs 18.9 by direct transitions. With only the radiative loss of a perfect absorber with that gap, a film's efficiency would be 18.3%.", "A weaker band lies below the main absorption, and the onset at 1 per μm may be either's."]}, "run_times": {"this_property": ["HSE06 single point with band energies (16 atoms, 3×3×3 k-mesh, bands at 9 k-points, spin-polarised): 1.9 min on 16 vCPUs (Intel Xeon).", "r²SCAN+rVV10 single point with independent-particle optics (16 atoms, 120 k-points, 60-point k-mesh for the optics, 217 bands, k·p interpolation between the k-points, spin-polarised): 3.9 min on 16 vCPUs (Intel Xeon).", "r²SCAN+rVV10 single point with independent-particle optics (16 atoms, 120 k-points, 1 k-point for the optics, 45 empty bands, spin-polarised): 86 s on 16 vCPUs (Intel Xeon).", "Together these used 1.9 vCPU-hours."]}}